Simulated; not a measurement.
{"formula": "LaVO4", "space_group": "P2_1/c", "property": "the electronic and static permittivities, Born charges and optical vibrations at Γ", "method": {"name": "the dielectric response, starting from the crystal as relaxed in PBEsol", "program": "our DFT code", "run_in": "PBEsol", "as_run": ["Our DFT code calculated the response to a field and the vibrations at Γ by perturbation theory in PBEsol, for the relaxed crystal. The k-mesh may be coarse for the vibrations. It wasn't refined further, since a small error in their forces would change the static permittivity by under 4%."], "by_quantity": ["birefringence: PBEsol, of the electrons alone, at long wavelengths; in size", "refractive index: PBEsol, of the electrons alone, at long wavelengths"], "in_general": "Perturbation theory gives the electronic permittivity and, except in most magnets, the Born charges. Where it can't take the ground state's functional, another stands in. Harmonic vibrations give the ions' part. Against measurements, r²SCAN's electronic permittivity was typically 5% off (HSE06's 2%), at worst 31% high or 66% low, and the top frequency 3%. Across 120 crystals, r²SCAN's static permittivity was typically 4% off below 20, and 21% above. Our DFT code gives the electrons' response and force constants. A repeat uses VASP. Our own scripts take slopes where runs give only forces or Berry phases, impose symmetry and sum rules, find the modes, and apply Gonze and Lee's formulas."}, "caution": "Some of these results are doubtful; see the notes after them.", "structure": {"cell": {"a": 6.661, "b": 7.245, "c": 8.324, "beta": 125.54}, "sites": [["La", "4e", 0.1751, 0.1565, 0.2781], ["V", "4e", 0.3137, 0.6653, 0.1989], ["O", "4e", 0.1091, 0.6553, 0.6135], ["O", "4e", 0.1805, 0.0024, 0.7551], ["O", "4e", 0.3437, 0.6054, 0.0171], ["O", "4e", 0.3888, 0.2214, 0.1179]], "relaxed_in": "PBEsol", "starting_structure": "a measured one from the Crystallography Open Database"}, "values": {"electronic_permittivity": 4.6, "static_permittivity": 15.9, "refractive_index": 2.145, "birefringence": 0.153, "lowest_optical_vibration_at_Γ_in_cm⁻¹": 67, "highest_vibration_at_Γ_without_the_longitudinal_shift_in_cm⁻¹": 885, "highest_vibration_at_Γ_with_the_longitudinal_shift_in_cm⁻¹": 928}, "notes_on_the_results": {"notes": ["Our DFT code calculated the response to a field and the vibrations at Γ by perturbation theory in PBEsol, for the relaxed crystal. The k-mesh may be coarse for the vibrations. It wasn't refined further, since a small error in their forces would change the static permittivity by under 4%.", "Electronic permittivity ε∞, with the ions held: 4.41 along b, and from 4.36 to 5.02 in the plane of a and c, with a mean of 4.60. Well below the gap and above the vibrations, the mean gives a refractive index of 2.145, and the birefringence is 0.153.", "Born charges in e, as means over directions: La +4.64 (principal values +4.29, +4.50 and +5.14), V +3.70 (principal values +3.18, +3.39 and +4.55), O1 −2.14 (principal values −3.56, −1.73 and −1.14), O2 −2.16 (principal values −3.75, −1.91 and −0.81), O3 −1.98 (principal values −3.58, −1.39 and −0.98), O4 −2.06 (principal values −3.60, −1.85 and −0.74).", "Static permittivity, with the ions free and the cell held: 14.0 along b, and from 14.2 to 19.4 in the plane of a and c, with a mean of 15.9. Of the 11.3 that the ions add to the mean, 2.34 comes from the vibration at 169 cm⁻¹ (kinetic energy 50% La and 41% O), 1.76 from that at 164 cm⁻¹ (36% La, 35% O and 29% V) and 1.33 from that at 128 cm⁻¹ (62% O, 25% La and 13% V). The lowest vibration that adds 0.1 or more is at 78 cm⁻¹ (76% La and 15% O), and adds 0.17. The polar vibrations' mean frequency, weighted by what each adds and taken over inverse squares, is 154 cm⁻¹.", "Optical vibrations at Γ, without the longitudinal shift, run from 67 to 885 cm⁻¹, and number 69. The lowest one's kinetic energy is 71% La and 23% O, and the highest one's 78% O and 22% V. With the field that a long polar wave brings, the highest frequency in any direction is 928 cm⁻¹, and that vibration's kinetic energy is 67% O and 32% V."]}, "run_times": {"this_calculation": ["Our DFT code, PBEsol DFPT Γ-point phonons, permittivity and Born charges with their ground state (24 atoms, 36 k-points, 36-point k-mesh for the density and further k-points of its own for the field's response): 34 s on 16 vCPUs (AMD EPYC)."]}}